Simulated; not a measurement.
{"formula": "C12H12AgN3O3S", "space_group": "P-1", "property": "orbital make-up of the electronic states", "method": {"name": "r²SCAN+rVV10, with Löwdin's projections of the states", "program": "our DFT code", "known_error": "In our tests on 61 crystals, our DFT code and VASP agreed within 0.05 eV on a centre and 1 point on a share nine times in ten, but another choice of orbitals often changes a share by 10 to 60% of itself, and typically moves a centre by 0.1 eV, or by 0.3 for an early metal's d and 0.7 for a metal's p."}, "notes": ["Our DFT code projects the states on free atoms' orbitals, made orthogonal by Löwdin's method, and our own script averages over energy, so counts and shares are approximate.", "A shell's centre is the mean energy of the middle 80% of its filled states, over all its element's atoms, and its marks are the means around their 10% and 90% points. Its count includes its share of the bonds, so a formally empty shell has one too.", "Energies are from the valence-band top, and states are counted down to −12 eV. A shell may have gaps between its marks, so its centre is a mean and needn't be a level. Weight in a distant band can pull a mark far out, and the centre too.", "The shares of the highest filled and the lowest empty state are means over any states that are degenerate with them. Those within 0.3 eV can differ, since a flatter band nearby can outweigh that state.", "The rest of the states lies in shells that aren't named, such as most elements' outer s, or in no orbital, as between the atoms. Most metals' empty p shells aren't projected on, so their neighbours' counts and shares take in part of that weight.", "The remaining notes are on the crystal's structure and ground state.", "r²SCAN+rVV10 puts Cu's and Ag's filled d levels too high, so such a compound's gap is typically 0.6 to 1.1 eV too narrow, and can close."], "caution": "Some of these results are doubtful; see the notes after them.", "structure": {"cell": {"a": 7.502, "b": 7.843, "c": 12.008, "alpha": 88.41, "beta": 77.82, "gamma": 69.57}, "sites": [["Ag", "2i", 0.2225, 0.3275, 0.2208], ["C", "2i", 0.061, 0.7717, 0.9043], ["C", "2i", 0.0827, 0.7646, 0.1006], ["C", "2i", 0.0928, 0.267, 0.8747], ["C", "2i", 0.0884, 0.7844, 0.5848], ["C", "2i", 0.1436, 0.4785, 0.5752], ["C", "2i", 0.1611, 0.7827, 0.9869], ["C", "2i", 0.1838, 0.2754, 0.9624], ["C", "2i", 0.1847, 0.7749, 0.1932], ["C", "2i", 0.225, 0.7711, 0.4844], ["C", "2i", 0.2824, 0.4521, 0.475], ["C", "2i", 0.3232, 0.6015, 0.4267], ["C", "2i", 0.4696, 0.5806, 0.3176], ["O", "2i", 0.3597, 0.0881, 0.6305], ["O", "2i", 0.386, 0.0372, 0.2964], ["O", "2i", 0.3798, 0.8529, 0.7337], ["N", "2i", 0.0457, 0.6417, 0.6298], ["N", "2i", 0.1092, 0.256, 0.0716], ["N", "2i", 0.4489, 0.9682, 0.689], ["H", "2i", 0.0102, 0.9145, 0.6315], ["H", "2i", 0.0852, 0.7998, 0.2766], ["H", "2i", 0.1183, 0.788, 0.8157], ["H", "2i", 0.109, 0.3638, 0.6129], ["H", "2i", 0.1601, 0.2813, 0.7875], ["H", "2i", 0.2508, 0.8799, 0.1798], ["H", "2i", 0.2583, 0.8898, 0.4527], ["H", "2i", 0.2969, 0.8081, 0.9616], ["H", "2i", 0.3206, 0.3, 0.9452], ["H", "2i", 0.3581, 0.3161, 0.4361], ["H", "2i", 0.4065, 0.5458, 0.6864], ["H", "2i", 0.5185, 0.6968, 0.3073], ["S", "2i", 0.3808, 0.555, 0.1906]], "relaxed_in": "r²SCAN+rVV10", "starting_structure": "a measured one from the Crystallography Open Database"}, "values": {"filled_shells": {"Ag 4d": {"electrons_per_atom": 9.9, "centre_eV": -1.72, "lower_mark_eV": -3.3, "upper_mark_eV": -0.2}, "C 2p": {"electrons_per_atom": 2.8, "centre_eV": -5.32, "lower_mark_eV": -9.8, "upper_mark_eV": -1.7}, "O 2p": {"electrons_per_atom": 4.5, "centre_eV": -3.28, "lower_mark_eV": -8.4, "upper_mark_eV": -0.5}, "N 2p": {"electrons_per_atom": 3.0, "centre_eV": -5.32, "lower_mark_eV": -9.6, "upper_mark_eV": -1.1}, "H 1s": {"electrons_per_atom": 0.7, "centre_eV": -6.13, "lower_mark_eV": -10.3, "upper_mark_eV": -3.3}, "S 3p": {"electrons_per_atom": 3.9, "centre_eV": -3.14, "lower_mark_eV": -6.6, "upper_mark_eV": -0.2}}, "shares_within_0.3_eV_of_the_valence_band_top_percent": {"Ag 4d": 34, "O 2p": 28, "N 2p": 13, "S 3p": 12, "C 2p": 6, "H 1s": 2, "the rest": 6}, "shares_within_0.3_eV_of_the_conduction_band_bottom_percent": {"C 2p": 63, "N 2p": 22, "S 3p": 6, "H 1s": 1, "Ag 4d": 1, "O 2p": 1, "the rest": 7}, "shares_of_the_highest_filled_state_percent": {"Ag 4d": 32, "O 2p": 30, "N 2p": 16, "S 3p": 9, "C 2p": 6, "H 1s": 2, "the rest": 6}, "shares_of_the_lowest_empty_state_percent": {"C 2p": 61, "N 2p": 26, "S 3p": 4, "H 1s": 1, "Ag 4d": 1, "the rest": 7}}, "ground_state": {"method": "r²SCAN+rVV10", "program": "our DFT code", "energy_above_hull_meV_per_atom": 352, "magnetic_order": "none"}, "notes_on_the_results": {"notes": ["What a shell has below the lowest energy that is counted, as in the 2s bands of N, O and F, is left out, so its count can be short. That limit may run through a band here, so the marks and centres of H 1s may depend on it.", "The remaining notes are on the crystal's structure and ground state.", "Its volume ends 7% smaller than in the measured structure from which it began. The calculation leaves out thermal and zero-point expansion."]}, "run_times": {"this_property": ["Our DFT code, r²SCAN+rVV10 single point with density of states (64 atoms, 48 k-points, 320-point k-mesh for the density of states): 2.8 min on 16 vCPUs (AMD EPYC)."]}}